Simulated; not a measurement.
{"material": "amorphous Si₀.₇Mg₀.₃O₁.₇ on SiGe", "family": "amorphous insulators on silicon, germanium and other cubic channels", "design": {"channel": "SiGe", "host": "Si", "guest": "Mg", "share": 0.3, "nitrogen": 0}, "what": "one cell of amorphous Si₀.₇Mg₀.₃O₁.₇", "formula": "Mg13O75Si31", "method": "Quenched from the melt with the learned potential PET-MAD, which also gave the vibrations, and relaxed with its cell in r²SCAN (our DFT code). The gap with vibrations is from one snapshot, so its difference from the gap at rest is noisy. A gap is at Γ. It passes over one filled level for every 20 anions, and up to as many empty ones that are spread over fewer than ten atoms. The optical permittivity is from r²SCAN in VASP.", "check_against_measurements": {"summary": "This method failed its check, against internal photoemission from one group on 12 channels and photoemission from seven groups on silicon. Between channels, a change in the insulator's conduction edge over the channel's valence edge was 0.68 eV off (root mean square), where 0.5 was allowed and predicting no change gives 0.70. A change of insulator was 0.69 eV off for electrons, against 0.64, and 0.87 for holes, against 0.92. Without silica, both were about twice as far off as predicting no change. Against internal photoemission, the conduction edges of insulators other than silica lay 0.5 eV too low on silicon, on average, and 0.5 eV too high on germanium. Barriers for holes were 0.7 eV too high on average, and Al₂O₃'s and HfO₂'s on silicon 0.9 to 2.3 eV too high. Nine of the alloy channels weren't compared, SiGe among them. The channel's gap, which the barrier for electrons subtracts, is unchecked, as are the density, the permittivity and the bonds.", "properties": {}}, "caveats": ["By our own rule, a cell is partly crystallised if its cations' strongest Bragg peak is over half a perfect crystal's. Glassy ones have 0.15 to 0.4 of it, and some lie between.", "The hybrid's gaps of these glasses can miss those of real films by about 2 eV either way. Silica's is 9.9 eV against a measured 8.9 (Afanas'ev and Stesmans, 2000)."], "quench_ps": 14.1, "partly_crystallised": false, "density_g_cm3": 2.369, "optical_permittivity_zz": 2.257, "gap_ev": {"r2scan": 5.044, "hse06": 6.165, "dielectric_dependent_pbe0": 8.88, "dielectric_dependent_pbe0_with_vibrations": 8.524}, "cations": {"Mg": {"anions_around": 4.462, "median_bond_angstrom": 2.022}, "Si": {"anions_around": 4.0, "median_bond_angstrom": 1.618}}, "largest_force_left_ev_angstrom": 0.057, "structure_from_learned_potential": {"lattice_angstrom": [[11.889, 0.0, 0.0], [0.0, 11.889, 0.0], [0.0, 0.0, 11.889]], "sites_fractional": [["O", 0.9825, 0.6896, 0.7163], ["O", 0.1364, 0.1366, 0.1318], ["O", 0.1652, 0.872, 0.2808], ["O", 0.6964, 0.5055, 0.1721], ["Mg", 0.3345, 0.3643, 0.8106], ["O", 0.3966, 0.2771, 0.9378], ["Si", 0.2159, 0.915, 0.6252], ["O", 0.4018, 0.2256, 0.7095], ["Mg", 0.0697, 0.7384, 0.3592], ["O", 0.2797, 0.0545, 0.8791], ["O", 0.5145, 0.5658, 0.0681], ["O", 0.5062, 0.0088, 0.6436], ["Si", 0.6898, 0.544, 0.8213], ["O", 0.0942, 0.8867, 0.678], ["Si", 0.6321, 0.9771, 0.6851], ["O", 0.1851, 0.7298, 0.8007], ["Si", 0.8774, 0.427, 0.6778], ["Mg", 0.4533, 0.5707, 0.6701], ["Mg", 0.4963, 0.9682, 0.4795], ["Mg", 0.9819, 0.4578, 0.301], ["Si", 0.6918, 0.0902, 0.9166], ["O", 0.6656, 0.6536, 0.3416], ["Si", 0.1941, 0.1679, 0.5263], ["Si", 0.1165, 0.6243, 0.147], ["O", 0.9724, 0.0412, 0.9334], ["Si", 0.4351, 0.9626, 0.1751], ["Si", 0.0774, 0.2553, 0.1074], ["O", 0.9643, 0.0514, 0.2819], ["Mg", 0.7561, 0.5683, 0.4637], ["O", 0.187, 0.2883, 0.8082], ["O", 0.4459, 0.0618, 0.2725], ["Si", 0.5096, 0.2613, 0.0069], ["O", 0.7949, 0.7065, 0.1582], ["O", 0.6554, 0.0067, 0.8154], ["O", 0.5107, 0.3331, 0.5357], ["O", 0.2396, 0.0483, 0.5959], ["Si", 0.6963, 0.7193, 0.6471], ["Mg", 0.4479, 0.5061, 0.2119], ["O", 0.4023, 0.6816, 0.7936], ["O", 0.5573, 0.5188, 0.8018], ["O", 0.0102, 0.6985, 0.1051], ["O", 0.2839, 0.706, 0.355], ["Si", 0.0131, 0.9218, 0.9756], ["Si", 0.9347, 0.6655, 0.5917], ["O", 0.8354, 0.9625, 0.4363], ["O", 0.7855, 0.4583, 0.7721], ["O", 0.0847, 0.5898, 0.2741], ["O", 0.7903, 0.1774, 0.4453], ["O", 0.5814, 0.1611, 0.9486], ["O", 0.6221, 0.6278, 0.5757], ["O", 0.3466, 0.0032, 0.08], ["Si", 0.5611, 0.3724, 0.4167], ["Si", 0.0649, 0.7837, 0.7671], ["O", 0.0046, 0.3995, 0.7167], ["O", 0.031, 0.3172, 0.2186], ["O", 0.5081, 0.4866, 0.3656], ["O", 0.6232, 0.0342, 0.4185], ["O", 0.3625, 0.4297, 0.6612], ["O", 0.1452, 0.9268, 0.0134], ["O", 0.8515, 0.5566, 0.3218], ["Si", 0.5298, 0.1706, 0.2413], ["Si", 0.2426, 0.4483, 0.0454], ["O", 0.022, 0.6921, 0.4988], ["O", 0.823, 0.3241, 0.6077], ["Si", 0.878, 0.9516, 0.3081], ["O", 0.9758, 0.2455, 0.0126], ["Mg", 0.248, 0.2031, 0.9441], ["O", 0.456, 0.8173, 0.4447], ["O", 0.315, 0.8863, 0.7179], ["O", 0.652, 0.1269, 0.1996], ["O", 0.1381, 0.1355, 0.4074], ["O", 0.5611, 0.9372, 0.133], ["O", 0.1297, 0.5271, 0.0559], ["O", 0.7295, 0.0412, 0.614], ["O", 0.9211, 0.3419, 0.4076], ["O", 0.7214, 0.6677, 0.77], ["Si", 0.3938, 0.3093, 0.6042], ["Si", 0.3411, 0.7501, 0.4736], ["Si", 0.8089, 0.3086, 0.4737], ["Si", 0.9317, 0.1675, 0.91], ["O", 0.4697, 0.2259, 0.1331], ["O", 0.3126, 0.4552, 0.1583], ["Mg", 0.5321, 0.6523, 0.4367], ["Si", 0.68, 0.0041, 0.1468], ["O", 0.2291, 0.7051, 0.1445], ["Mg", 0.441, 0.5773, 0.9185], ["O", 0.5953, 0.3675, 0.023], ["Mg", 0.3767, 0.0685, 0.7348], ["O", 0.9857, 0.1988, 0.7905], ["O", 0.3081, 0.482, 0.9302], ["O", 0.5431, 0.2665, 0.3336], ["Mg", 0.1291, 0.0336, 0.259], ["Si", 0.7512, 0.6088, 0.2463], ["O", 0.3862, 0.6426, 0.5384], ["Si", 0.911, 0.7762, 0.1519], ["O", 0.7306, 0.0138, 0.0222], ["O", 0.1804, 0.3224, 0.0388], ["Si", 0.631, 0.4964, 0.0528], ["O", 0.7001, 0.3924, 0.4384], ["O", 0.3044, 0.2488, 0.5145], ["O", 0.0011, 0.8332, 0.8741], ["O", 0.332, 0.8414, 0.9293], ["Si", 0.0764, 0.2814, 0.7326], ["O", 0.7967, 0.1725, 0.8911], ["O", 0.3849, 0.8467, 0.2219], ["O", 0.6424, 0.8421, 0.6605], ["Si", 0.2733, 0.9571, 0.9734], ["O", 0.2423, 0.8342, 0.5202], ["Si", 0.7399, 0.053, 0.4782], ["Mg", 0.9943, 0.2065, 0.3435], ["O", 0.7113, 0.5465, 0.956], ["O", 0.1034, 0.2291, 0.6077], ["O", 0.7683, 0.9425, 0.2272], ["Si", 0.2656, 0.7881, 0.2458], ["O", 0.9362, 0.8247, 0.2829], ["O", 0.8841, 0.5333, 0.5866], ["O", 0.8124, 0.7281, 0.5717], ["O", 0.9249, 0.8857, 0.073], ["Si", 0.3125, 0.7787, 0.8093]]}, "structure_after_r2scan": {"lattice_angstrom": [[11.802, -0.12, -0.021], [-0.12, 11.732, -0.099], [-0.021, -0.099, 12.082]], "sites_fractional": [["O", 0.9748, 0.6908, 0.711], ["O", 0.1401, 0.1375, 0.1346], ["O", 0.1627, 0.8778, 0.288], ["O", 0.7005, 0.5022, 0.1617], ["Mg", 0.3377, 0.3631, 0.8154], ["O", 0.4013, 0.2767, 0.9451], ["Si", 0.2127, 0.912, 0.6266], ["O", 0.4061, 0.2266, 0.7142], ["Mg", 0.0679, 0.7388, 0.3587], ["O", 0.2808, 0.0536, 0.8804], ["O", 0.5188, 0.5536, 0.0593], ["O", 0.5084, 0.0094, 0.6524], ["Si", 0.6939, 0.5486, 0.816], ["O", 0.0905, 0.8889, 0.6821], ["Si", 0.6365, 0.98, 0.6879], ["O", 0.1801, 0.7268, 0.7947], ["Si", 0.8798, 0.4262, 0.6762], ["Mg", 0.4529, 0.5713, 0.6655], ["Mg", 0.4997, 0.9521, 0.4975], ["Mg", 0.9795, 0.46, 0.2997], ["Si", 0.691, 0.0858, 0.9244], ["O", 0.6596, 0.6484, 0.3362], ["Si", 0.1929, 0.1665, 0.532], ["Si", 0.1137, 0.628, 0.1443], ["O", 0.9719, 0.0411, 0.9312], ["Si", 0.4348, 0.9655, 0.1731], ["Si", 0.081, 0.2566, 0.1114], ["O", 0.9653, 0.0557, 0.285], ["Mg", 0.7537, 0.57, 0.4574], ["O", 0.187, 0.286, 0.813], ["O", 0.4428, 0.0803, 0.2515], ["Si", 0.5205, 0.2682, 0.0053], ["O", 0.7889, 0.7097, 0.1586], ["O", 0.6601, 0.0064, 0.8173], ["O", 0.5108, 0.3403, 0.5422], ["O", 0.2379, 0.0451, 0.5943], ["Si", 0.6937, 0.7187, 0.6388], ["Mg", 0.4617, 0.4696, 0.1991], ["O", 0.4009, 0.6809, 0.7873], ["O", 0.5599, 0.5218, 0.7985], ["O", 0.0037, 0.6968, 0.1039], ["O", 0.2728, 0.706, 0.3545], ["Si", 0.0105, 0.921, 0.9747], ["Si", 0.9327, 0.6639, 0.5865], ["O", 0.8367, 0.9625, 0.4375], ["O", 0.7879, 0.4596, 0.769], ["O", 0.0817, 0.5918, 0.2685], ["O", 0.782, 0.1767, 0.443], ["O", 0.5774, 0.1502, 0.9633], ["O", 0.6133, 0.6271, 0.5701], ["O", 0.3497, 0.9974, 0.0746], ["Si", 0.5621, 0.3692, 0.4229], ["Si", 0.0596, 0.7834, 0.7666], ["O", 0.0079, 0.4018, 0.7164], ["O", 0.0351, 0.3194, 0.2215], ["O", 0.508, 0.4749, 0.3604], ["O", 0.6195, 0.0194, 0.4236], ["O", 0.36, 0.4299, 0.6691], ["O", 0.1439, 0.9258, 0.01], ["O", 0.8487, 0.5585, 0.318], ["Si", 0.537, 0.1829, 0.237], ["Si", 0.2434, 0.4548, 0.0451], ["O", 0.0211, 0.6915, 0.4961], ["O", 0.8271, 0.3181, 0.6075], ["Si", 0.8784, 0.9538, 0.3104], ["O", 0.9778, 0.2454, 0.0187], ["Mg", 0.2481, 0.2027, 0.9478], ["O", 0.4498, 0.8071, 0.4488], ["O", 0.3135, 0.8863, 0.7175], ["O", 0.6546, 0.1302, 0.1941], ["O", 0.1382, 0.1391, 0.4122], ["O", 0.5611, 0.9315, 0.1387], ["O", 0.1296, 0.5322, 0.051], ["O", 0.7318, 0.0455, 0.6146], ["O", 0.9202, 0.344, 0.4082], ["O", 0.7242, 0.6709, 0.7591], ["Si", 0.3948, 0.3106, 0.6113], ["Si", 0.332, 0.7398, 0.4742], ["Si", 0.8089, 0.3079, 0.4753], ["Si", 0.9309, 0.1693, 0.9152], ["O", 0.4963, 0.2726, 0.1422], ["O", 0.3113, 0.4685, 0.1574], ["Mg", 0.5233, 0.6431, 0.4287], ["Si", 0.6805, 0.0021, 0.148], ["O", 0.224, 0.7161, 0.145], ["Mg", 0.4448, 0.5806, 0.9141], ["O", 0.6172, 0.3678, 0.9938], ["Mg", 0.3787, 0.0678, 0.7408], ["O", 0.9793, 0.2046, 0.7967], ["O", 0.3103, 0.4834, 0.9313], ["O", 0.5511, 0.2545, 0.3487], ["Mg", 0.1312, 0.039, 0.264], ["Si", 0.748, 0.608, 0.2426], ["O", 0.3751, 0.6284, 0.5322], ["Si", 0.9084, 0.7781, 0.1517], ["O", 0.7293, 0.0051, 0.0241], ["O", 0.1831, 0.3245, 0.0418], ["Si", 0.6413, 0.4984, 0.0397], ["O", 0.7014, 0.3946, 0.4449], ["O", 0.3049, 0.2486, 0.523], ["O", 0.9963, 0.8294, 0.8744], ["O", 0.3298, 0.8371, 0.9246], ["Si", 0.0755, 0.2815, 0.7372], ["O", 0.7941, 0.1745, 0.9038], ["O", 0.3818, 0.857, 0.2337], ["O", 0.6441, 0.8444, 0.6538], ["Si", 0.2729, 0.9537, 0.9704], ["O", 0.2363, 0.8246, 0.5264], ["Si", 0.7375, 0.0495, 0.4795], ["Mg", 0.9988, 0.2116, 0.3459], ["O", 0.7185, 0.5617, 0.9485], ["O", 0.1018, 0.2238, 0.6153], ["O", 0.7685, 0.9459, 0.2297], ["Si", 0.2619, 0.7934, 0.251], ["O", 0.9352, 0.8264, 0.2814], ["O", 0.8839, 0.5293, 0.5832], ["O", 0.8087, 0.7227, 0.5611], ["O", 0.9247, 0.8875, 0.0735], ["Si", 0.3094, 0.7762, 0.8046]]}, "run_times": ["r²SCAN and HSE06 on the channel's crystal in our DFT code (8 atoms): 40 s on 16 vCPUs (AMD EPYC).", "melt, quench and vibrations of the glass with PET-MAD, 6 runs (119 atoms): 2,478 to 2,575 s each on 4 vCPUs (AMD EPYC).", "r²SCAN relaxation of the glass in our DFT code, 6 runs (119 atoms): 84 to 289 s each on 16 vCPUs (AMD EPYC).", "levels of the glass in our DFT code, once with HSE06 and twice with dielectric-dependent PBE0, 6 runs (119 atoms): 257 to 471 s each on 16 vCPUs (AMD EPYC, Intel Xeon).", "melt and quench of the insulator on the channel with PET-MAD, 10 runs (239 atoms): 712 to 1,628 s each on 16 vCPUs (AMD EPYC, Intel Xeon).", "r²SCAN relaxation of the stack in our DFT code, 10 runs (239 atoms): 138 to 617 s each on 16 vCPUs (AMD EPYC, Intel Xeon)."]}